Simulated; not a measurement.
{"formula": "KRaCl3", "space_group": "R-3", "property": "relaxed structure and formation energy", "method": {"name": "r²SCAN+rVV10", "program": "dft", "known_error": "On compounds with a large volume per atom in our tests, it missed measured formation enthalpies by 0.06 eV per atom and volumes by 1.7% on average."}, "notes": ["A learned potential took the relaxation's first steps, and DFT finished it. No distortion of lower symmetry was looked for, except any that an order of spins or orbitals brings, so the crystal may be unstable against one.", "The values with spin–orbit coupling rest on a further run, with no atom moved. All the others leave it out.", "The hull is built from a list of measured and predicted phases of these elements, in the same method. Most of those were relaxed by a learned potential and then loosely by DFT, which in a few left the potential's cell as it was.", "The formation energy is relative to bcc K, bcc Ra and Cl₂ molecules.", "Nearly all the compounds of Ra from which the hull is built are copies of like elements' compounds, so a missing competing phase is likelier than usual.", "Radium has no stable isotope, so this crystal is radioactive.", "The gap of a halide in r²SCAN+rVV10 is typically 25 to 35% too narrow, by our tests."], "structure": {"cell": {"a": 8.065, "c": 19.76}, "sites": [["K", "6c", 0, 0, 0.1404], ["Ra", "6c", 0, 0, 0.3593], ["Cl", "18f", 0.0014, 0.2873, 0.7502]], "relaxed_in": "r²SCAN+rVV10", "before_relaxation": {"source": "a guess, made by putting other elements into another crystal's structure, with its cell estimated from like compounds, by learned potentials and a fit to DFT's volumes", "space_group": "R-3", "cell": {"a": 8.168, "c": 19.045}, "sites": [["K", "6c", 0, 0, 0.1402], ["Ra", "6c", 0, 0, 0.3692], ["Cl", "18f", 0.0098, 0.2883, 0.7497]]}}, "values": {"formation_energy_eV_per_atom": -2.587, "energy_above_hull_meV_per_atom": 111, "cohesive_energy_eV_per_atom": 3.89, "band_gap_eV": 5.38, "gap_is_direct": false, "least_direct_gap_eV": 5.4, "density_g_per_cm3": 3.33, "volume_Å3_per_atom": 37.1, "magnetic_order": "none", "formation_energy_with_spin_orbit_eV_per_atom": -2.585, "band_gap_with_spin_orbit_eV": 5.33, "least_direct_gap_with_spin_orbit_eV": 5.35, "dimensions_of_bonding": 3, "is_polar": false, "nearest_neighbours_Å": {"K–Cl": 3.1, "Ra–Cl": 3.12}, "neighbours": {"K": "6 Cl (3 at 3.10 and 3 at 3.17 Å) [KCl₆ octahedron, angles 78 to 108°]", "Ra": "6 Cl (3 at 3.12 and 3 at 3.17 Å) [RaCl₆ octahedron, angles 78 to 107°]", "Cl": "2 K at 3.10 and 3.17 Å and 2 Ra at 3.12 and 3.17 Å"}, "lowest_mixture_of_other_formulas": [{"formula": "RaCl2", "space_group": "Pnma", "share_of_atoms": 0.6, "formation_energy_eV_per_atom": -2.971, "structure_is_by_analogy": true}, {"formula": "KCl", "space_group": "Fm-3m", "share_of_atoms": 0.4, "formation_energy_eV_per_atom": -2.288, "structure_is_from": "the Materials Project"}], "energy_above_that_mixture_meV_per_atom": 111}, "notes_on_the_results": {"notes": ["Through its 6 Cl, Ra shares edges with 3 Ra. That count leaves out K.", "Another structure of this formula, one built by analogy with a form of KMgCl₃, in space group Pnma, lies 8 meV per atom above the crystal.", "The relaxed crystal is itself among the listed phases, one built by analogy with a form of KBaCl₃.", "No moments survive from a start with parallel spins.", "The band gap is indirect, from a point near k = (0.13, 0.4, 0.33) to Γ. The least direct gap lies at Γ. Here k is in the reciprocal axes of the conventional cell."]}, "run_times": {"relaxation_and_ground_state": ["The learned potential PET-MAD, first guess at the structure, which DFT may not use (10 atoms): 20 s on 4 vCPUs (AMD EPYC).", "r²SCAN+rVV10 single point, 2 runs (10 atoms): 14 s (16 k-points) and 55 s (3×3×3 k-mesh, spin-polarised) on 4 vCPUs (Intel Xeon).", "r²SCAN+rVV10 relaxation (10 atoms, 3×3×3 k-mesh, 12 steps): 3.9 min on 4 vCPUs (Intel Xeon).", "r²SCAN+rVV10 relaxation (10 atoms, 5×5×5 k-mesh, 2 steps): 22 s on 16 vCPUs (Intel Xeon).", "r²SCAN+rVV10 single point with band energies (10 atoms, 3×3×3 k-mesh, bands at 43 k-points): 10 s on 16 vCPUs (Intel Xeon).", "r²SCAN+rVV10 single point with band energies (10 atoms, 3×3×3 k-mesh, bands at 18 k-points): 19 s on 4 vCPUs (Intel Xeon).", "r²SCAN+rVV10+SOC single point with band energies (10 atoms, 16 k-points, bands at 10 k-points): 40 s on 16 vCPUs (Intel Xeon).", "Together these used 42 vCPU-minutes."]}}